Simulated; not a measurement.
{"formula": "La3Rh3Te4", "space_group": "I-43d", "property": "band gap", "method": {"name": "HSE06, without phonons or spin–orbit coupling", "program": "dft", "known_error": "In our tests HSE06 closed several narrow gaps, of up to 0.3 eV, and an optical one of 0.75 eV. A zero can also be false where the real crystal has a lower symmetry."}, "notes": ["The calculation keeps the crystal's symmetry, so it could miss a gap that needs orbitals or charges to order, or atoms to pair."], "caution": "The crystal's structure or ground state is in some doubt; see the notes after the results.", "values": {"band_gap_eV": 0.0, "band_gap_with_spin_orbit_eV": null}, "structure": {"cell": {"a": 9.968}, "sites": [["La", "12a", 0.375, 0, 0.25], ["Rh", "12b", 0.875, 0, 0.25], ["Te", "16c", 0.0781, 0.0781, 0.0781]], "relaxed_in": "r²SCAN", "starting_structure": "a guess, made by putting other elements into another crystal's structure, and relaxing or resizing it with learned potentials"}, "ground_state": {"method": "r²SCAN", "program": "dft", "energy_above_hull_meV_per_atom": 54, "band_gap_eV": 0.0, "band_gap_with_spin_orbit_eV": 0.0, "magnetic_order": "none", "kind_of_order_is_decided_in_this_method": false}, "notes_on_the_results": {"notes": ["HSE06 with spin–orbit coupling wasn't run, since so plain a metal would have no gap with it either.", "The remaining notes are on the crystal's structure and ground state.", "The magnetic order is undecided, since the lowest states are too close to rank with confidence."]}, "run_times": {"this_property": ["HSE06 single point with band energies (20 atoms, 32 k-points, bands at 5 k-points): 59 s on 16 vCPUs (AMD EPYC).", "HSE06 single point (20 atoms, 32 k-points): 1.8 min on 16 vCPUs (Intel Xeon).", "Together these used 44 vCPU-minutes."]}}